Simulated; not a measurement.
{"formula": "La2Rh2Sn", "space_group": "C2/c", "property": "relaxed structure and formation energy", "method": {"name": "r²SCAN", "program": "dft", "known_error": "On alloys and other crystals with few anions or none in our tests, it missed measured formation enthalpies by 0.05 eV per atom and volumes by 1.5% on average. Its competing phases and elements may have used any of our builds. Put on one zero, their energies agreed within 0.13 meV per atom in nine of ten, but about one magnetic run in fifty ended in another state."}, "notes": ["A learned potential took the relaxation's first steps, and DFT finished it. No distortion of lower symmetry was looked for, except any that an order of spins or orbitals brings, so the crystal may be unstable against one.", "The values with spin–orbit coupling rest on a further run, with no atom moved. All the others leave it out.", "The hull is built from a list of measured and predicted phases of these elements, in the same method. Most of those were relaxed by a learned potential and then loosely by DFT, which in a few left the potential's cell as it was.", "In our tests the cohesive energies of 22 transition metals missed by 0.4 eV per atom on average, and a compound carries its elements' errors in proportion.", "The states at the Fermi level are averaged over about 0.1 eV.", "The formation energy is relative to double hcp La, fcc Rh and grey Sn.", "Our list of phases has no other structure of this formula, so none was compared.", "r²SCAN puts grey tin, the reference for Sn, about 0.1 eV per atom too far below white tin, the metal (against the real difference in Mehl et al., arXiv:2010.07168). So a metal's formation energy can be about 0.1 eV too high for each Sn atom, as our fit to measured intermetallics also finds, with a wide scatter. That changes its energy above the hull only where elemental Sn is a competing phase."], "values": {"formation_energy_eV_per_atom": -0.881, "energy_above_hull_meV_per_atom": 6, "cohesive_energy_eV_per_atom": 5.28, "band_gap_eV": 0.0, "states_at_fermi_level_per_eV_per_atom": 0.68, "unenhanced_sommerfeld_coefficient_mJ_per_K2_per_mol_of_atoms": 1.61, "density_g_per_cm3": 8.51, "volume_Å3_per_atom": 23.5, "magnetic_order": "none", "formation_energy_with_spin_orbit_eV_per_atom": -0.88, "band_gap_with_spin_orbit_eV": 0.0, "states_at_fermi_level_with_spin_orbit_per_eV_per_atom": 0.68, "dimensions_of_bonding": 3, "is_polar": false, "nearest_neighbours_Å": {"Rh–Rh": 2.7, "Rh–Sn": 2.74, "La–Rh": 2.94}, "neighbours": {"La": "6 Rh at 2.94 to 3.30 Å, 4 Sn at 3.40 to 3.52 Å and 5 La at 3.69 to 3.85 Å", "Rh": "2 Rh at 2.70 and 3.19 Å, 2 Sn at 2.74 and 2.78 Å and 6 La at 2.94 to 3.30 Å", "Sn": "4 Rh (2 at 2.74 and 2 at 2.78 Å) and 8 La at 3.40 to 3.52 Å"}, "lowest_mixture_of_other_formulas": [{"formula": "LaRhSn", "space_group": "P-62m", "share_of_atoms": 0.6, "formation_energy_eV_per_atom": -0.937, "structure_is_from": "the Materials Project"}, {"formula": "LaRh", "space_group": "P6_3/mmc", "share_of_atoms": 0.4, "formation_energy_eV_per_atom": -0.812, "structure_is_from": "Alexandria"}], "energy_above_that_mixture_meV_per_atom": 6}, "structure": {"cell": {"a": 10.322, "b": 5.704, "c": 8.272, "beta": 105.18}, "sites": [["La", "8f", 0.1471, 0.1633, 0.1484], ["Rh", "8f", 0.1362, 0.366, 0.5014], ["Sn", "4e", 0, 0.6557, 0.25]], "relaxed_in": "r²SCAN", "before_relaxation": {"source": "a calculated one from the Alexandria database", "space_group": "C2/c", "cell": {"a": 10.343, "b": 5.714, "c": 8.323, "beta": 105.4}, "sites": [["La", "8f", 0.1469, 0.1611, 0.148], ["Rh", "8f", 0.136, 0.3645, 0.5028], ["Sn", "4e", 0, 0.6565, 0.25]]}}, "notes_on_the_results": {"notes": ["The relaxed crystal is itself among the listed phases, one from Alexandria.", "No lower state came from starting with parallel or opposed spins."]}, "run_times": {"relaxation_and_ground_state": ["The learned potential PET-MAD, first guess at the structure, which DFT may not use (10 atoms): 12 s on 4 vCPUs (Intel Xeon).", "r²SCAN single point, 9 runs: from 9 s (10 atoms, 144 k-points, light settings) to 67 s (10 atoms, 144 k-points, spin-polarised, light settings) on 4 vCPUs, summing to 6.2 min.", "r²SCAN single point, 2 runs (10 atoms, 144 k-points, spin-polarised, light settings): 16 to 21 s each on 16 vCPUs.", "r²SCAN relaxation (10 atoms, 192 k-points, 7 steps): 45 s on 4 vCPUs (AMD EPYC 9R45).", "r²SCAN single point with band energies (10 atoms, 200 k-points, bands at 297 k-points): 3 s on one H100 GPU.", "r²SCAN single point with density of states (10 atoms, 90 k-points, 720-point k-mesh for the density of states): 23 s on 4 vCPUs (AMD EPYC 9R45).", "r²SCAN+SOC single point with density of states (10 atoms, 90 k-points, 720-point k-mesh for the density of states): 4 s on one H100 GPU.", "Together these used 40 vCPU-minutes and 8 s of an H100."]}}